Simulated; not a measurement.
{"formula": "CuTiPSe5", "space_group": "P-1", "property": "electric field gradients and quadrupole couplings", "method": {"name": "r²SCAN+rVV10", "program": "dft", "known_error": "In our tests on 74 crystals, 83 quadrupole couplings of various elements lay typically 10% from the measured ones, and within 25% four times in five, though small ones can be far off."}, "notes": ["The gradients are for atoms at rest. Vzz is the tensor's principal value of largest size. A coupling is the size of eQVzz/h, for the isotope's tabulated quadrupole moment Q (Stone, IAEA, INDC(NDS)-0833, 2021). A site's number counts its element's sites in the structure's order.", "The remaining notes are on the crystal's structure and ground state.", "r²SCAN+rVV10 puts Cu's and Ag's filled d levels too high, so such a compound's gap is typically 0.6 to 1.1 eV too narrow, and can close."], "structure": {"cell": {"a": 7.29, "b": 7.202, "c": 15.276, "alpha": 78.32, "beta": 89.96, "gamma": 76.75}, "sites": [["Cu", "2i", 0.0355, 0.3471, 0.3714], ["Cu", "2i", 0.447, 0.732, 0.8628], ["Ti", "2i", 0.2256, 0.4997, 0.4998], ["Ti", "2i", 0.2727, 0.5028, 0.9999], ["P", "2i", 0.0649, 0.2148, 0.1554], ["P", "2i", 0.4636, 0.6578, 0.6478], ["Se", "2i", 0.0088, 0.4596, 0.8848], ["Se", "2i", 0.0616, 0.2289, 0.529], ["Se", "2i", 0.0925, 0.0806, 0.2943], ["Se", "2i", 0.1534, 0.8667, 0.9257], ["Se", "2i", 0.2516, 0.5549, 0.3283], ["Se", "2i", 0.275, 0.4438, 0.6717], ["Se", "2i", 0.3191, 0.1395, 0.0716], ["Se", "2i", 0.4122, 0.8996, 0.7113], ["Se", "2i", 0.4393, 0.7597, 0.4997], ["Se", "2i", 0.4754, 0.612, 0.1003]], "relaxed_in": "r²SCAN+rVV10", "starting_structure": "a guess, made by putting other elements into another crystal's structure, and relaxing or resizing it with learned potentials"}, "values": {"sites": {"Cu1": {"Vzz_1e21_V_per_m2": 1.77, "asymmetry": 0.61, "Vzz_axis": "at 26° to its shortest bond (to Se)", "isotope": "63Cu", "quadrupole_coupling_size_MHz": 9.42, "highest_NQR_line_MHz": 4.99}, "Cu2": {"Vzz_1e21_V_per_m2": 1.96, "asymmetry": 0.3, "Vzz_axis": "at 25° to its shortest bond (to Se)", "isotope": "63Cu", "quadrupole_coupling_size_MHz": 10.4, "highest_NQR_line_MHz": 5.3}, "Ti1": {"Vzz_1e21_V_per_m2": -2.47, "asymmetry": 0.27, "isotope": "49Ti", "quadrupole_coupling_size_MHz": 14.7, "highest_NQR_line_MHz": 3.14}, "Ti2": {"Vzz_1e21_V_per_m2": -2.76, "asymmetry": 0.11, "isotope": "49Ti", "quadrupole_coupling_size_MHz": 16.5, "highest_NQR_line_MHz": 3.52}, "P1": {"Vzz_1e21_V_per_m2": -2.13, "asymmetry": 0.36}, "P2": {"Vzz_1e21_V_per_m2": -2.05, "asymmetry": 0.43}, "Se1": {"Vzz_1e21_V_per_m2": 37.7, "asymmetry": 0.15}, "Se2": {"Vzz_1e21_V_per_m2": 9.45, "asymmetry": 0.02}, "Se3": {"Vzz_1e21_V_per_m2": 45.0, "asymmetry": 0.42}, "Se4": {"Vzz_1e21_V_per_m2": 35.9, "asymmetry": 0.16}, "Se5": {"Vzz_1e21_V_per_m2": 35.9, "asymmetry": 0.09}, "Se6": {"Vzz_1e21_V_per_m2": 36.0, "asymmetry": 0.09}, "Se7": {"Vzz_1e21_V_per_m2": 35.6, "asymmetry": 0.16}, "Se8": {"Vzz_1e21_V_per_m2": 42.1, "asymmetry": 0.5}, "Se9": {"Vzz_1e21_V_per_m2": 35.9, "asymmetry": 0.18}, "Se10": {"Vzz_1e21_V_per_m2": 9.43, "asymmetry": 0.1}}}, "ground_state": {"method": "r²SCAN+rVV10", "program": "dft", "energy_above_hull_meV_per_atom": 0, "magnetic_order": "none"}, "notes_on_the_results": {"notes": ["By Löwdin's projections, Cu1's d orbitals hold 9.72 electrons, and dxy + dx²−y² − (dxz + dyz)/2 − dz² is +0.04, with z along the axis of Vzz; Cu2's d orbitals hold 9.71 electrons, and dxy + dx²−y² − (dxz + dyz)/2 − dz² is +0.03, with z along the axis of Vzz. These counts move charge from anions to cations, so they compare only between sites with like neighbours, and to about 0.03 electron. A positive imbalance makes Vzz more positive, but uneven p orbitals, which aren't counted, often outweigh it."]}, "run_times": {"this_property": ["r²SCAN+rVV10 single point with electric field gradients (32 atoms, 60 k-points): 56 s on 16 vCPUs (AMD EPYC).", "r²SCAN+rVV10 single point (32 atoms, 60 k-points): 91 s on 16 vCPUs (AMD EPYC).", "Together these used 39 vCPU-minutes."]}}